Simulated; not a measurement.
{"formula": "Ni5PdB2", "space_group": "Immm", "property": "relaxed structure and formation energy", "method": {"name": "r²SCAN", "program": "dft", "known_error": "On alloys and other crystals with few anions or none in our tests, it missed measured formation enthalpies by 0.05 eV per atom and volumes by 1.5% on average. Its competing phases and elements may have used any of our builds. Put on one zero, their energies agreed within 0.13 meV per atom in nine of ten, but about one magnetic run in fifty ended in another state."}, "notes": ["A learned potential took the relaxation's first steps, and DFT finished it. No distortion of lower symmetry was looked for, except any that an order of spins or orbitals brings, so the crystal may be unstable against one.", "The hull is built from a list of measured and predicted phases of these elements, in the same method. Most of those were relaxed by a learned potential and then loosely by DFT, which in a few left the potential's cell as it was.", "In our tests the cohesive energies of 22 transition metals missed by 0.4 eV per atom on average, and a compound carries its elements' errors in proportion.", "The states at the Fermi level are averaged over about 0.1 eV.", "A label such as Ni1 counts that element's sites, in the structure's order.", "Our list of phases has no other structure of this formula, so none was compared."], "values": {"formation_energy_eV_per_atom": -0.15, "energy_above_hull_meV_per_atom": 96, "cohesive_energy_eV_per_atom": 5.12, "band_gap_eV": 0.0, "states_at_fermi_level_per_eV_per_atom": 0.5, "unenhanced_sommerfeld_coefficient_mJ_per_K2_per_mol_of_atoms": 1.17, "density_g_per_cm3": 8.62, "volume_Å3_per_atom": 10.14, "magnetic_order": "none", "dimensions_of_bonding": 3, "is_polar": false, "nearest_neighbours_Å": {"Ni–B": 1.99, "Ni–Pd": 2.54}, "neighbours": {"Ni1": "2 B at 2.08 Å (180° apart), 2 Pd at 2.54 Å and 8 Ni at 2.57 Å", "Ni2": "3 B (2 at 1.99 and 1 at 2.04 Å), 6 Ni (2 at 2.49, 1 at 2.52 and 3 at 2.57 Å) and 2 Pd at 2.59 Å", "Pd": "10 Ni (2 at 2.54 and 8 at 2.59 Å) and 2 Pd at 2.99 Å", "B": "7 Ni (4 at 1.99, 2 at 2.04 and 1 at 2.08 Å)"}, "lowest_mixture_of_other_formulas": [{"formula": "Ni3B", "space_group": "Pnma", "share_of_atoms": 0.75, "formation_energy_eV_per_atom": -0.241, "structure_is_from": "the Materials Project"}, {"formula": "Pd4B", "space_group": "C2/c", "share_of_atoms": 0.156, "formation_energy_eV_per_atom": -0.246, "structure_is_from": "Alexandria"}, {"formula": "Ni2B", "space_group": "I4/mcm", "share_of_atoms": 0.094, "formation_energy_eV_per_atom": -0.288, "structure_is_from": "the Materials Project"}], "energy_above_that_mixture_meV_per_atom": 96}, "structure": {"cell": {"a": 2.988, "b": 5.084, "c": 10.685}, "sites": [["Ni", "2a", 0, 0, 0], ["Ni", "8l", 0, 0.2526, 0.343], ["Pd", "2d", 0.5, 0, 0.5], ["B", "4i", 0, 0, 0.1951]], "relaxed_in": "r²SCAN", "before_relaxation": {"source": "a calculated one from the Alexandria database", "space_group": "Immm", "cell": {"a": 3, "b": 5.137, "c": 10.858}, "sites": [["Ni", "2a", 0, 0, 0], ["Ni", "8l", 0, 0.2512, 0.3423], ["Pd", "2d", 0.5, 0, 0.5], ["B", "4i", 0, 0, 0.1941]]}}, "notes_on_the_results": {"notes": ["The formation energy is relative to ferromagnetic fcc Ni, fcc Pd (ferromagnetic in r²SCAN, unlike the real metal; the moments lower that metal by about 10 meV per Pd atom) and α-rhombohedral B.", "No lower state came from starting with parallel or opposed spins."]}, "run_times": {"relaxation_and_ground_state": ["The learned potential PET-OMat, first guess at the structure, which DFT may not use (8 atoms): 9 s on 4 vCPUs (Intel Xeon).", "r²SCAN single point, 7 runs (8 atoms): from 13 s (432 k-points, light settings) to 29 s (128 k-points, spin-polarised) on 4 vCPUs (Intel Xeon), summing to 2.5 min.", "r²SCAN single point, 4 runs (16 atoms, spin-polarised, light settings): from 13 s to 25 s (both of those: 216 k-points) on 16 vCPUs (Intel Xeon), summing to 83 s.", "r²SCAN relaxation (8 atoms, 480 k-points, 6 steps): 9 s on 16 vCPUs (Intel Xeon).", "r²SCAN single point with band energies (8 atoms, 588 k-points, bands at 478 k-points): 18 s on 16 vCPUs (Intel Xeon).", "Together these used 40 vCPU-minutes."]}}